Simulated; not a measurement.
{"formula": "MgHfV2O6", "space_group": "P1", "property": "relaxed structure and formation energy", "method": {"name": "r²SCAN+U (U = 1 eV on V)", "program": "dft", "known_error": "On oxides and halides with a U in our tests, it missed measured formation enthalpies by 0.03 eV per atom and volumes by 1% on average. Its competing phases and elements may have used any of our builds. Put on one zero, their energies agreed within 0.13 meV per atom in nine of ten, but about one magnetic run in fifty ended in another state."}, "notes": ["A learned potential took the relaxation's first steps, and DFT finished it. No distortion of lower symmetry was looked for, except any that an order of spins or orbitals brings, so the crystal may be unstable against one.", "The values with spin–orbit coupling rest on a further run, with no atom moved and the spins started along c. All the others leave it out.", "The hull is built from a list of measured and predicted phases of these elements, in the same method. Most of those were relaxed by a learned potential and then loosely by DFT, which in a few left the potential's cell as it was.", "The energies of the metals with a U, and of O₂, F₂ and Cl₂, each have a shift that is fitted to measured formation enthalpies.", "A label such as V1 counts that element's sites, in the structure's order.", "The formation energy is relative to hcp Mg, hcp Hf, V's fitted energy and O₂'s fitted energy.", "Our list of phases has no other structure of this formula, so none was compared.", "Its gap is called direct or indirect in the zone of the magnetic cell, which is twice as large as the crystal's primitive cell and folds its bands.", "In our tests on oxides, the gap in r²SCAN with a U missed measured ones by 0.5 eV on average, and was about as often too wide as too narrow.", "r²SCAN+U can choose the wrong magnetic order, or give one to a crystal that really has none.", "With a U, an order of the d orbitals can distort a crystal far more than it really does."], "caution": "Some of these results are doubtful; see the notes after them.", "structure": {"cell": {"a": 5.138, "b": 5.165, "c": 5.505, "alpha": 91.07, "beta": 117.34, "gamma": 119.18}, "sites": [["Mg", "1a", 0, 0, 0], ["Hf", "1a", 0.0029, 0.501, 0.502], ["V", "1a", 0.584, 0.7991, 0.3756], ["V", "1a", 0.588, 0.2972, 0.8835], ["O", "1a", 0.0797, 0.4077, 0.1697], ["O", "1a", 0.1021, 0.1965, 0.6793], ["O", "1a", 0.4861, 0.9104, 0.6745], ["O", "1a", 0.4913, 0.0842, 0.185], ["O", "1a", 0.7654, 0.5913, 0.6681], ["O", "1a", 0.7646, 0.6843, 0.176]], "relaxed_in": "r²SCAN+U (U = 1 eV on V)", "before_relaxation": {"source": "a calculated one from the Alexandria database", "space_group": "R3", "cell": {"a": 5.232, "c": 14.166}, "sites": [["Mg", "3a", 0, 0, 0], ["Hf", "3a", 0, 0, 0.4989], ["V", "3a", 0, 0, 0.2928], ["V", "3a", 0, 0, 0.7911], ["O", "9b", 0.0101, 0.3086, 0.8903], ["O", "9b", 0.0126, 0.7087, 0.3921]]}}, "values": {"formation_energy_eV_per_atom": -2.99, "energy_above_hull_meV_per_atom": 71, "band_gap_eV": 1.44, "gap_is_direct": false, "least_direct_gap_eV": 1.47, "density_g_per_cm3": 6.18, "volume_Å3_per_atom": 10.76, "magnetic_order": "antiferromagnetic", "kind_of_order_is_decided_in_this_method": true, "net_moment_μB_per_formula_unit": 0.0, "formation_energy_with_spin_orbit_eV_per_atom": -2.989, "band_gap_with_spin_orbit_eV": 1.43, "dimensions_of_bonding": 3, "is_polar": true, "nearest_neighbours_Å": {"V–O": 1.94, "Hf–O": 2.02, "Mg–O": 2.04}, "neighbours": {"Mg": "6 O at 2.04 to 2.20 Å [MgO₆ octahedron, angles 76 to 105°]", "Hf": "6 O at 2.02 to 2.19 Å [HfO₆ octahedron, angles 75 to 107°]", "V1 and V2": "6 O at 1.94 to 2.13 Å [VO₆ octahedron, angles 80 to 101°]", "O1, O2, O3, O4, O5 and O6": "2 V at 1.94 to 2.13 Å, 1 Mg at 2.04 to 2.20 Å and 1 Hf at 2.02 to 2.19 Å"}, "shortest_distances_of_other_pairs_Å": {"Hf–V": 2.87, "Mg–V": 2.9, "V–V": 3.73, "Mg–Hf": 3.74}, "lowest_mixture_of_other_formulas": [{"formula": "MgV2O4", "space_group": "I4_1/a", "share_of_atoms": 0.7, "formation_energy_eV_per_atom": -2.7, "structure_is_from": "the Materials Project"}, {"formula": "HfO2", "space_group": "P2_1/c", "share_of_atoms": 0.3, "formation_energy_eV_per_atom": -3.9, "structure_is_from": "the Materials Project"}], "energy_above_that_mixture_meV_per_atom": 71}, "notes_on_the_results": {"notes": ["The crystal's relaxation began in space group R3 with 10 atoms in the primitive cell, and didn't keep that symmetry.", "Through its 6 O, Mg shares a face with 1 V, edges with 3 V, and corners with 6 Hf and 3 V. Through its 6 O, Hf shares a face with 1 V, edges with 3 V, and corners with 6 Mg and 3 V. Through its 6 O, V1 shares a face with 1 Mg, edges with 3 Hf, and corners with 3 Mg and 6 V (V–O–V 135 to 137°). Through its 6 O, V2 shares a face with 1 Hf, edges with 3 Mg, and corners with 3 Hf and 6 V (V–O–V 135 to 137°).", "Against the structure on which the magnetic orders were first compared, the lowest one's relaxation strains the crystal by up to 1.3% and shifts atoms by up to 0.05 Å.", "Occupations of the d shells' natural orbitals, out of 1 for each spin, with U = 1 eV on V: V2, majority 0.98 × 2, 0.28, 0.21, 0.15 and minority 0.23, 0.19, 0.10, 0.08, 0.07; V1, majority 0.98, 0.97, 0.28, 0.22, 0.15 and minority 0.22, 0.20, 0.11, 0.08, 0.07.", "The electrons with a U may settle in several states, and this is the lowest that a search found in this cell. The orbitals with a U have less symmetry than the starting structure, and the atoms were free to follow."]}, "run_times": {"relaxation_and_ground_state": ["The learned potential PET-OMat, first guess at the structure, which DFT may not use (10 atoms): 7 s on 4 vCPUs (Intel Xeon).", "r²SCAN+U single point, 13 runs: from 10 s (10 atoms, 5×5×5 k-mesh, light settings) to 62 s (10 atoms, 100 k-points, spin-polarised) on 4 vCPUs (AMD EPYC), summing to 6.2 min.", "r²SCAN+U single point, 9 runs (spin-polarised): from 21 s (10 atoms, 8×8×8 k-mesh) to 2.4 min (20 atoms, 256 k-points) on 16 vCPUs (AMD EPYC), summing to 8.2 min.", "r²SCAN+U search for the lowest filling of the orbitals, 3 runs (spin-polarised, light settings): from 48 s (10 atoms, 3×3×3 k-mesh) to 3.9 min (20 atoms, 18 k-points) on 4 vCPUs (AMD EPYC), summing to 6.1 min.", "r²SCAN+U relaxation, 5 runs (spin-polarised): from 27 s (10 atoms, 196 k-points, 6 steps) to 6.9 min (40 atoms, 24 k-points, 18 steps) on 16 vCPUs (AMD EPYC), summing to 11 min.", "r²SCAN+U single point with band energies, 3 runs (20 atoms, spin-polarised): from 18 s (32 k-points, bands at 13 k-points) to 1.7 min (256 k-points, bands at 132 k-points) on 16 vCPUs (AMD EPYC), summing to 3.3 min.", "r²SCAN+U+SOC single point with band energies (20 atoms, 32 k-points, bands at 13 k-points): 3.4 min on 16 vCPUs (AMD EPYC).", "Together these used 7.8 vCPU-hours."]}}